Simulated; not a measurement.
{"material": "GaSe on MoSeS", "family": "stacked monolayers of unlike semiconductors", "design": {"first": "MoSeS", "second": "GaSe"}, "what": "The band offsets of one monolayer on another. The barrier for an electron is the second sheet's conduction edge less the first's, and for a hole the first's valence edge less the second's. Where a sheet's two faces are of different elements, the one named last faces the other sheet. A polar sheet's free structure may be given either way up. No sheet's stability was tested. Structures are Cartesian, in Å.", "method": "Each free sheet is relaxed in r²SCAN+rVV10 within its structure type, after a rough relaxation in PBEsol. Its band edges against the vacuum are HSE06's, with r²SCAN's shift by spin–orbit coupling. A slightly strained common cell, relaxed in r²SCAN+rVV10, adds the dipole that joining makes. It stands for a twisted or incommensurate stack, on which the spacing and binding depend. The sheets' mixing of states and screening of each other are left out, as are excitons, and an alloy is one ordered cell. All is in VASP, without spin polarisation.", "check_against_measurements": {"summary": "No barrier for electrons was scored against a measurement in this family. Five between dichalcogenides of Mo, W or Pt were missed by 0.07 eV on average (Baranowski 2017, Li 2021, Catanzaro 2023, Zhao 2024, Zhang 2025). The one that was found for another sheet, from MoS₂ into BN, is converted from two measurements for holes that disagree (Xing 2020, Huberich 2026), and the calculation is 1.3 eV under their mean. The barrier for holes failed its check, mostly through doubtful measurements that it missed by up to 2.8 eV, as from WSe₂ into SnS₂ (Zribi 2019). It was 0.4 to 0.5 eV too small into BN from three dichalcogenides (Ulstrup 2019, Sushko 2020, Magorrian 2022), and 0.4 too large from MoSe₂ into PbI₂ (Xiao 2020). From WS₂ into GaS it is 0.97 eV, against 0.58 for stoichiometric GaS and 0.92 for a sulphur-poor film (Lu 2021). The least change below is a guess from those misses. No binding energy was checked.", "properties": {"barrier for electrons": {"bar": "unchecked", "least_change_taken_as_resolved": "0.6 eV"}}, "failed": {"barrier for holes": "an error in a change of 1.12 eV, against a bar of 0.35 and 1.07 for predicting no change, mostly through three doubtful measurements among nine"}}, "caution": "Some of these results are doubtful; see the notes after them.", "first": {"name": "MoSeS", "formula": "MoSeS", "structure_type": "trigonal prisms, like MoS₂", "edges_against_the_facing_vacuum_eV": {"r2SCAN": {"valence": -6.197, "conduction": -4.538}, "HSE06": {"valence": -6.444, "conduction": -4.41}, "HSE06_with_spin_orbit_shift": {"valence": -6.354, "conduction": -4.416}}, "edges_in_this_cell's_zone": ["K", "K"], "gap_eV": 1.938, "least_direct_gap_eV": 1.938, "vacuum_rise_from_far_to_facing_side_eV": 0.748, "before_relaxing": {"symbols": ["S", "Mo", "Se"], "cell": [[3.1571, 0.0, 0.0], [-1.57855, 2.734129, 0.0], [0.0, 0.0, 17.374148]], "positions": [[-0.0, 1.822753, 7.0], [0.0, 0.0, 8.576602], [-0.0, 1.822753, 10.374148]]}, "relaxed": {"symbols": ["S", "Mo", "Se"], "cell": [[3.239897, 0.0, 0.0], [-1.619949, 2.805833, 0.0], [0.0, 0.0, 17.215508]], "positions": [[-0.0, 1.870555, 7.0], [-0.0, 0.0, 8.522285], [-0.0, 1.870555, 10.215508]]}}, "second": {"name": "GaSe", "formula": "GaSe", "structure_type": "like GaSe, with pairs of bonded cations", "edges_against_the_facing_vacuum_eV": {"r2SCAN": {"valence": -6.069, "conduction": -3.491}, "HSE06": {"valence": -6.356, "conduction": -3.353}, "HSE06_with_spin_orbit_shift": {"valence": -6.333, "conduction": -3.35}}, "edges_in_this_cell's_zone": ["0.28 Å⁻¹ from Γ", "Γ"], "gap_eV": 2.983, "least_direct_gap_eV": 3.05, "vacuum_rise_from_far_to_facing_side_eV": 0.0, "before_relaxing": {"symbols": ["Se", "Ga", "Ga", "Se"], "cell": [[3.7268, 0.0, 0.0], [-1.8634, 3.227503, 0.0], [0.0, 0.0, 18.655148]], "positions": [[0.0, 2.151669, 7.0], [0.0, 0.0, 8.107574], [0.0, 0.0, 10.547574], [0.0, 2.151669, 11.655148]]}, "relaxed": {"symbols": ["Se", "Ga", "Ga", "Se"], "cell": [[3.751026, 0.0, 0.0], [-1.875513, 3.248484, 0.0], [0.0, 0.0, 18.760122]], "positions": [[-0.0, 2.165656, 7.0], [-0.0, 0.0, 8.164081], [-0.0, 0.0, 10.596041], [-0.0, 2.165656, 11.760122]]}}, "alignment": "type I, with both carriers lowest in MoSeS", "barriers_from_first_into_second_eV": {"electron": 0.986, "hole": 0.059}, "stack": {"principal_strains": [[0.0013, 0.0013], [-0.0013, -0.0013]], "spacing_A": 3.543, "rigid_binding_meV_per_A2": 14.53, "rise_of_second_sheet_by_the_dipole_eV": -0.08, "before_relaxing": {"symbols": ["S", "Mo", "Se", "S", "Mo", "Se", "S", "Mo", "Se", "S", "Mo", "Se", "Se", "Ga", "Ga", "Se", "Se", "Ga", "Ga", "Se", "Se", "Ga", "Ga", "Se"], "cell": [[6.488387, 0.0, 0.0], [-3.244194, 5.619108, 0.0], [0.0, 0.0, 25.31463]], "positions": [[0.0, 1.873036, 10.215508], [0.0, 0.0, 8.693223], [0.0, 1.873036, 7.0], [-1.622097, 4.682589, 10.215508], [-1.622097, 2.809554, 8.693223], [-1.622097, 4.682589, 7.0], [3.244193, 1.873036, 10.215508], [3.244193, 0.0, 8.693223], [3.244193, 1.873036, 7.0], [1.622097, 4.682589, 10.215508], [1.622096, 2.809554, 8.693223], [1.622097, 4.682589, 7.0], [2.472796, 0.17, 18.31463], [3.554193, 2.043036, 17.150549], [3.554193, 2.043036, 14.718589], [2.472796, 0.17, 13.554508], [-0.771398, 2.043036, 18.31463], [0.31, 3.916072, 17.150549], [0.31, 3.916072, 14.718589], [-0.771398, 2.043036, 13.554508], [2.472795, 3.916072, 18.31463], [0.31, 0.17, 17.150549], [0.31, 0.17, 14.718589], [2.472795, 3.916072, 13.554508]]}, "relaxed": {"symbols": ["S", "Mo", "Se", "S", "Mo", "Se", "S", "Mo", "Se", "S", "Mo", "Se", "Se", "Ga", "Ga", "Se", "Se", "Ga", "Ga", "Se", "Se", "Ga", "Ga", "Se"], "cell": [[6.488387, 0.0, 0.0], [-3.244194, 5.619108, 0.0], [0.0, 0.0, 25.519132]], "positions": [[0.001119, 1.872816, 10.21273], [-0.000227, 3.1e-05, 8.693139], [-0.00012, 1.872967, 7.0], [-1.622574, 4.681731, 10.215146], [-1.621929, 2.809379, 8.693089], [-1.622281, 4.682523, 7.000077], [3.244334, 1.873082, 10.216149], [3.243947, -0.000118, 8.692988], [3.244041, 1.873006, 7.0001], [1.620806, 4.683407, 10.214255], [1.62183, 2.809598, 8.693045], [1.621968, 4.682542, 7.000051], [2.472903, 0.169996, 18.519132], [3.554146, 2.042975, 17.353067], [3.554446, 2.043228, 14.923645], [2.473587, 0.170567, 13.756821], [-0.771166, 2.043154, 18.51908], [0.310034, 3.916034, 17.353407], [0.310074, 3.916237, 14.923165], [-0.772535, 2.043357, 13.7583], [2.472906, 3.916265, 18.519122], [0.309998, 0.169959, 17.353406], [0.310194, 0.170041, 14.92311], [2.47385, 3.915264, 13.757301]]}}, "notes_on_the_results": {"warnings": ["One barrier is too near zero for this method to settle the type of alignment."]}, "run_times": ["r²SCAN+rVV10 relaxation of a free sheet in VASP, on 10×10 k-points (3 atoms): 259 s on 16 vCPUs (AMD EPYC).", "r²SCAN and HSE06 bands of a free sheet in VASP, on 18×18 k-points (3 atoms): 279 s on 16 vCPUs (Intel Xeon).", "r²SCAN bands of a free sheet with spin–orbit coupling in VASP, on 36×36 k-points (3 atoms): 435 s on 16 vCPUs (Intel Xeon).", "r²SCAN+rVV10 relaxation of a free sheet in VASP, on 9×9 k-points (4 atoms): 320 s on 16 vCPUs (AMD EPYC).", "r²SCAN and HSE06 bands of a free sheet in VASP, on 12×12 k-points (4 atoms): 232 s on 16 vCPUs (AMD EPYC).", "r²SCAN bands of a free sheet with spin–orbit coupling in VASP, on 24×24 k-points (4 atoms): 278 s on 16 vCPUs (AMD EPYC).", "r²SCAN+rVV10 search for the stack's spacing in VASP, on 4×4 k-points (24 atoms): 929 s on 16 vCPUs (AMD EPYC).", "r²SCAN+rVV10 relaxation of the stack in VASP, on 4×4 k-points (24 atoms): 642 s on 16 vCPUs (AMD EPYC).", "r²SCAN+rVV10 energy and dipole of the stack in VASP, on 4×4 k-points (24 atoms): 402 s on 16 vCPUs (AMD EPYC).", "r²SCAN+rVV10 energy and dipole of the stack's lower sheet in VASP, on 4×4 k-points (12 atoms): 284 s on 16 vCPUs (AMD EPYC).", "r²SCAN+rVV10 energy and dipole of the stack's upper sheet in VASP, on 4×4 k-points (12 atoms): 205 s on 16 vCPUs (AMD EPYC)."]}